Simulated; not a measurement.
{"formula": "Sc4Cd3Al", "space_group": "P4/mmm", "property": "orbital make-up of the electronic states", "method": {"name": "r²SCAN, with Löwdin's projections of the states", "program": "our DFT code", "known_error": "In our tests on 61 crystals, our DFT code and VASP agreed within 0.05 eV on a centre and 1 point on a share nine times in ten, but another choice of orbitals often changes a share by 10 to 60% of itself, and typically moves a centre by 0.1 eV, or by 0.3 for an early metal's d and 0.7 for a metal's p."}, "notes": ["Our DFT code projects the states on free atoms' orbitals, made orthogonal by Löwdin's method, and our own script averages over energy, so counts and shares are approximate.", "A shell's centre is the mean energy of the middle 80% of its filled states, over all its element's atoms, and its marks are the means around their 10% and 90% points. Its count includes its share of the bonds, so a formally empty shell has one too.", "In our tests against measurement (in arXiv:1505.05245 and arXiv:2007.11150), r²SCAN put the d states of Zn and Cd 1.6 to 3.2 eV too high.", "Energies are from the Fermi level, and states are counted down to −17 eV. A shell may have gaps between its marks, so its centre is a mean and needn't be a level. Weight in a distant band can pull a mark far out, and the centre too.", "Densities of states are of both spins, and are converged to about 5%, except beside narrow peaks and in dips. Those at the Fermi level are averaged over about 0.1 eV, so beside a steep edge they take in its tail.", "The rest of the states lies in shells that aren't named, such as most elements' outer s, or in no orbital, as between the atoms. Most metals' empty p shells aren't projected on, so their neighbours' counts and shares take in part of that weight.", "The d shell of Sc is wide enough to take in part of the neighbours' states, so its weight in the filled states and at the Fermi level can be too high."], "structure": {"cell": {"a": 3.474, "c": 14.047}, "sites": [["Sc", "2g", 0, 0, 0.1283], ["Sc", "2g", 0, 0, 0.3822], ["Cd", "1c", 0.5, 0.5, 0], ["Cd", "2h", 0.5, 0.5, 0.2562], ["Al", "1d", 0.5, 0.5, 0.5]], "relaxed_in": "r²SCAN", "starting_structure": "a calculated one from the Alexandria database"}, "values": {"filled_shells": {"Sc 3d": {"electrons_per_atom": 2.0, "centre_eV": -1.52, "lower_mark_eV": -4.5, "upper_mark_eV": -0.2}, "Cd 4d": {"electrons_per_atom": 9.9, "centre_eV": -9.04, "lower_mark_eV": -9.2, "upper_mark_eV": -8.8}, "Al 3p": {"electrons_per_atom": 2.7, "centre_eV": -2.49, "lower_mark_eV": -5.4, "upper_mark_eV": -0.8}}, "states_at_the_fermi_level_per_eV_per_atom": 0.76, "mean_states_per_eV_per_atom_in_ranges_from_the_fermi_level": {"−1.5 to 0 eV": 0.63, "−0.3 to 0 eV": 0.6, "0 to 0.3 eV": 1.01, "0 to 1.5 eV": 1.08}, "shares_at_the_fermi_level_percent": {"Sc 3d": 81, "Al 3p": 3, "Cd 4d": 1, "the rest": 15}, "states_at_the_fermi_level_per_eV_per_atom_of_its_element": {"Sc 3d": 1.22, "Cd 4d": 0.025, "Al 3p": 0.19}}, "ground_state": {"method": "r²SCAN", "program": "our DFT code", "energy_above_hull_meV_per_atom": 4, "magnetic_order": "none"}, "notes_on_the_results": {"notes": ["Within 1.5 eV of the Fermi level the density of states, per eV and atom and averaged over about 0.1 eV, is highest (1.53) at +1.00 eV. Within 1.5 eV of the Fermi level it is lowest (0.47) at +0.50 eV."]}, "run_times": {"this_property": ["Our DFT code, r²SCAN single point with density of states (8 atoms, 300 k-points, 1,805-point k-mesh for the density of states): 18 s on 16 vCPUs (Intel Xeon)."]}}